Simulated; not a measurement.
{"formula": "Sr3Sn4", "space_group": "Immm", "property": "plasma frequency and Fermi velocity", "method": {"name": "r²SCAN", "program": "The DFT code and BoltzTraP2 26.3.1", "known_error": "In our tests on 28 metals, its plasma frequencies missed the measured ones by 13% in the median and were mostly too high, most of all in the magnets Fe and FeSn, at 1.7 and 2.6 times the measured."}, "notes": ["BoltzTraP2 interpolated the bands from 433 irreducible k-points. The sums over the Fermi surface are at 300 K, without spin–orbit coupling. The plasma frequency is Drude's, unscreened. All electrons are taken to have one mean free path λ, which isn't calculated. Correlations that make electrons heavier are left out."], "values": {"plasma_frequency_eV": 3.19, "rms_fermi_velocity_1e5_m_per_s": 5.68, "resistivity_times_mean_free_path_1e-16_ohm_m2": 28.5, "lowest_plasma_frequency_eV": 2.29, "highest_plasma_frequency_eV": 4.1, "resistivity_times_mean_free_path_along_best_axis_1e-16_ohm_m2": 18.1, "resistivity_times_mean_free_path_along_worst_axis_1e-16_ohm_m2": 50.5}, "structure": {"cell": {"a": 4.546, "b": 5.037, "c": 21.034}, "sites": [["Sr", "2a", 0, 0, 0], ["Sr", "4j", 0.5, 0, 0.182], ["Sn", "4i", 0, 0, 0.4304], ["Sn", "4j", 0.5, 0, 0.3447]], "relaxed_in": "r²SCAN", "starting_structure": "a guess, made by putting other elements into a known structure and scaling its cell"}, "ground_state": {"method": "r²SCAN", "program": "dft", "energy_above_hull_meV_per_atom": 64, "magnetic_order": "none"}, "notes_on_the_results": {"notes": ["The plasma frequency is 4.10 eV along a, 2.89 along b and 2.29 along c, with a root mean square of 3.19. On their own k-mesh, these sums have 0.41 states per eV and atom at the Fermi level.", "The resistivity times λ is 18.1 × 10⁻¹⁶ Ω m² along a, 32.9 along b and 50.5 along c, with a harmonic mean of 28.5.", "The remaining notes are on the crystal's structure and ground state.", "Another structure of this formula, one from Alexandria in space group Cmcm, lies 7 meV per atom below the crystal."]}, "run_times": {"this_property": ["r²SCAN single point with band energies (7 atoms, 200 k-points, bands at 62 k-points): 25 s on 4 vCPUs (Intel Xeon).", "r²SCAN single point with band energies, 4 runs (7 atoms, 200 k-points): from 10 s (bands at 192 k-points) to 18 s (bands at 320 k-points) on 16 vCPUs (Intel Xeon), summing to 52 s.", "BoltzTraP2, band interpolation and Boltzmann transport, 3 runs (7 atoms, 4 bands): from 3 s (192 irreducible k-points) to 4 s (62 irreducible k-points) on 4 vCPUs (AMD EPYC), summing to 10 s.", "Together these used 16 vCPU-minutes."]}}